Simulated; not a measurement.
{"formula": "Zr6CO", "space_group": "R32", "property": "surface energy and work function", "of": {"face": "(1 0 -1 1)", "terminations": ["half a plane of Zr, with C at 0.26 Å, Zr at 0.52 Å, Zr at 0.89 Å and Zr at 1.28 Å beneath it as cut", "half a plane of Zr, with Zr at 0.40 Å and O at 0.54 Å beneath it as cut"]}, "method": {"name": "r²SCAN on a slab", "program": "dft", "known_error": "In our r²SCAN tests, work functions were 0.2 eV too low on average and up to 0.7 (37 faces of 16 crystals), and five elements' mean surface energies within 21% of measurement; compounds' are untested."}, "notes": ["The surface stress is rough: in our test on one face of a metal, it went from 0.8 to 1.9 N/m with the mesh and the thickness.", "The cut leaves half of one plane on each side, and a face that ends in a whole plane can have very different values.", "The slab's two sides differ, so its energy and stress are their means, and any pair of numbers is in the order of the terminations.", "The slab is bare and stoichiometric. A learned potential (PET-OMat) chose its cut and starting positions, from which r²SCAN relaxed it, with its middle held. A reconstruction may have been missed, and no other thickness was tried."], "caution": "Some of these results are doubtful; see the notes after them.", "structure": {"cell": {"a": 5.693, "c": 31.79}, "sites": [["Zr", "9d", 0.3444, 0, 0], ["Zr", "9e", 0.3447, 0, 0.5], ["Zr", "18f", 0.003, 0.6547, 0.4172], ["C", "6c", 0, 0, 0.2908], ["O", "6c", 0, 0, 0.126]], "relaxed_in": "r²SCAN", "starting_structure": "a calculated one, made by putting other elements into a structure from the Materials Project or the Crystallography Open Database and relaxing it with the learned potential PET-OMat", "slab": {"atoms": 96, "thickness_A": 14.6, "surface_cell": {"a": 11.09, "b": 11.39, "gamma": 75.1}}}, "values": {"mean_surface_energy_J_per_m2": 1.97, "work_function_eV": [3.17, 3.16], "mean_tensile_surface_stress_averaged_over_directions_N_per_m": 1.7, "outer_atoms_move_out_from_slab_middle_A": [{"Zr": -0.23}, {"Zr": -0.2}]}, "ground_state": {"method": "r²SCAN", "program": "dft", "energy_above_hull_meV_per_atom": 51, "magnetic_order": "none"}, "notes_on_the_results": {"notes": ["Relaxing forms new Zr–C bonds of 2.44 Å in place of severed ones.", "It moves C atoms by up to 1.5 Å, so the values are of a face that has rearranged, and may no longer end as it was cut.", "The cut breaks 41.0 Zr–Zr (3.16 to 3.42 Å), 4.1 Zr–C (2.27 to 2.30 Å) and 4.1 Zr–O (2.27 to 2.30 Å) bonds per nm², for the two new faces together.", "Another cut of this face gives 1.95 J/m², as the mean of its two sides.", "The remaining notes are on the crystal's structure and ground state.", "Another structure of this formula, one from Alexandria in space group P-31c, lies 12 meV per atom below the crystal."]}, "run_times": {"this_property": ["The learned potential PET-OMat, first guess at the structure, which DFT may not use (16 atoms): 7 s on 4 vCPUs (Intel Xeon).", "The learned potential PET-OMat, screening and relaxations of candidate slabs, 4 runs: from 67 s (at most 112 atoms, 1 face) to 6.1 min (at most 112 atoms, 14 faces) on 16 vCPUs (AMD EPYC), summing to 10 min.", "r²SCAN relaxation in a fixed cell (16 atoms, 49 k-points, cell with vacuum, 5 steps): 42 s on 4 vCPUs (Intel Xeon 6975P-C).", "r²SCAN relaxation in a fixed cell, 4 runs (cell with vacuum): from 72 s (32 atoms, 28 k-points, 5 steps) to 13 min (112 atoms, 14 k-points, 8 steps) on 16 vCPUs, summing to 26 min.", "r²SCAN single point, 10 runs: from 17 s (16 atoms, 100 k-points, cell with vacuum) to 4.8 min (96 atoms, 25 k-points, cell with vacuum) on 16 vCPUs (AMD EPYC), summing to 21 min.", "Together these used 15 vCPU-hours.", "These runs were for 5 cuts of its faces together."]}}